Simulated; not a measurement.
{"formula": "C12H19N3O3", "space_group": "P2_1", "property": "band gap", "method": {"name": "HSE06, without phonons or spin–orbit coupling, but for the values that name the coupling", "program": "dft", "known_error": "In our tests on crystals of molecules or rare-gas atoms, HSE06's gap was 2 to 4.6 eV narrower than our G₀W₀'s and 3.8 narrower than one measured band gap, though 0.3 above one edge of absorption."}, "notes": ["HSE06's band edges were sought on its k-mesh, at points where the ground state's bands lie at or near their edges, and where its own levels pointed to a narrower gap. So a place that symmetry doesn't fix is usually taken from those bands, and is only rough.", "Coordinates of k are in the reciprocal axes of the conventional cell."], "structure": {"cell": {"a": 7.967, "b": 6.325, "c": 12.691, "beta": 92.02}, "sites": [["C", "2a", 0.013, 0, 0.3544], ["C", "2a", 0.1208, 0.8053, 0.3749], ["C", "2a", 0.1393, 0.4712, 0.0834], ["C", "2a", 0.1857, 0.2632, 0.1057], ["C", "2a", 0.1931, 0.5681, 0.9924], ["C", "2a", 0.2229, 0.6509, 0.7486], ["C", "2a", 0.2837, 0.8299, 0.3162], ["C", "2a", 0.2826, 0.1523, 0.0355], ["C", "2a", 0.2932, 0.4595, 0.9223], ["C", "2a", 0.3154, 0.7693, 0.6621], ["C", "2a", 0.3357, 0.2494, 0.944], ["C", "2a", 0.3584, 0.5692, 0.827], ["H", "2a", 0.0479, 0.063, 0.6085], ["H", "2a", 0.0616, 0.5573, 0.1373], ["H", "2a", 0.1159, 0.4947, 0.3297], ["H", "2a", 0.1512, 0.8036, 0.4599], ["H", "2a", 0.1382, 0.3267, 0.7397], ["H", "2a", 0.143, 0.767, 0.7866], ["H", "2a", 0.1452, 0.1877, 0.1772], ["H", "2a", 0.1566, 0.7301, 0.9756], ["H", "2a", 0.2427, 0.2182, 0.4713], ["H", "2a", 0.2573, 0.8331, 0.2311], ["H", "2a", 0.3191, -0.0098, 0.0521], ["H", "2a", 0.3497, 0.9746, 0.3392], ["H", "2a", 0.3388, 0.4011, 0.551], ["H", "2a", 0.3665, 0.6955, 0.3334], ["H", "2a", 0.3536, 0.1369, 0.5804], ["H", "2a", 0.4115, 0.162, 0.8894], ["H", "2a", 0.4347, 0.7054, 0.8515], ["H", "2a", 0.4402, 0.4613, 0.7851], ["H", "2a", 0.4567, 0.2368, 0.4776], ["O", "2a", 0.0525, 0.1737, 0.3939], ["O", "2a", 0.35, 0.9587, 0.6805], ["O", "2a", 0.3587, 0.6655, 0.5822], ["N", "2a", 0.0341, 0.6155, 0.3381], ["N", "2a", 0.1213, 0.4751, 0.7102], ["N", "2a", 0.3472, 0.2492, 0.5198]], "relaxed_in": "r²SCAN+rVV10", "starting_structure": "a measured one from the Crystallography Open Database"}, "values": {"band_gap_eV": 5.34, "gap_type": "indirect", "valence_top_at": "zone-boundary point k = (0.5, 0, 0)", "conduction_bottom_at": "near k = (0, 0.2, 0.5)", "least_direct_gap_eV": 5.43, "least_direct_gap_at": "near k = (0.5, 0.33, 0)", "band_gap_with_spin_orbit_eV": 5.34}, "ground_state": {"method": "r²SCAN+rVV10", "program": "dft", "energy_above_hull_meV_per_atom": 110, "band_gap_eV": 4.43, "magnetic_order": "none"}, "notes_on_the_results": {"notes": ["Spin–orbit coupling doesn't change the gap in r²SCAN on this structure, and so is taken not to change HSE06's."]}, "run_times": {"this_property": ["HSE06 single point with band energies (74 atoms, 12 k-points, bands at 10 k-points): 2.4 min on 16 vCPUs (Intel Xeon).", "r²SCAN single point, 2 runs (74 atoms): 5 s (18 k-points) and 17 s (72 k-points) on 16 vCPUs (AMD EPYC).", "r²SCAN single point with band energies, 3 runs (74 atoms, 18 k-points): from 18 s (bands at 46 k-points) to 57 s (bands at 41 k-points) on 16 vCPUs, summing to 1.7 min.", "r²SCAN+SOC single point with band energies (74 atoms, 18 k-points, with a search for the band edges over many further k-points): 3.9 min on 16 vCPUs (Intel Xeon).", "Together these used 2.2 vCPU-hours.", "Of these, the runs added for a study of the band edges with spin–orbit coupling (methods run: r²SCAN, r²SCAN+SOC) used 95 vCPU-minutes.", "A calculation may also rest on runs that weren't added for it."]}}